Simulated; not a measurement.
{"formula": "CsSnBrCl2", "space_group": "I4/mcm", "property": "Bader charges", "method": {"name": "r²SCAN+rVV10, with Bader's analysis of the density", "program": "our DFT code", "known_error": "In our tests on over 100 crystals, our DFT code's and VASP's mean charges of an element differed by 0.01 e in the median, and by about 0.3 e at most, in perchlorates, where our DFT code's match a calculation with all the electrons."}, "notes": ["A Bader charge is not an oxidation state: in a salt it's usually smaller, and in an alloy it also counts how the atoms share the space.", "Our own script averages the atoms' charges, and gives any maximum of the density on a bond between two like atoms of a non-metal or metalloid to those atoms.", "The values leave out spin–orbit coupling.", "The remaining notes are on the crystal's structure and ground state.", "With spin–orbit coupling a gap in r²SCAN+rVV10 is usually too narrow, so it needn't be nearer the real one than the gap without."], "caution": "The crystal's structure or ground state is in some doubt; see the notes after the results.", "values": {"mean_charges_e": {"Cs": 0.88, "Sn": 1.29, "Br": -0.69, "Cl": -0.74}, "mean_basin_volumes_Å3": {"Cs": 40.5, "Sn": 21.7, "Br": 40.8, "Cl": 34.6}}, "structure": {"cell": {"a": 7.668, "c": 11.733}, "sites": [["Cs", "4b", 0, 0.5, 0.25], ["Sn", "4c", 0, 0, 0], ["Br", "4a", 0, 0, 0.25], ["Cl", "8h", 0.1914, 0.6914, 0]], "relaxed_in": "r²SCAN+rVV10", "starting_structure": "a calculated one, made by putting other elements into a structure from the Materials Project or the Crystallography Open Database and relaxing it with the learned potential PET-OMat"}, "ground_state": {"method": "r²SCAN+rVV10", "program": "our DFT code", "energy_above_hull_meV_per_atom": 14, "magnetic_order": "none"}, "notes_on_the_results": {"notes": ["The remaining notes are on the crystal's structure and ground state.", "At its size, the gap in r²SCAN+rVV10 is typically 20 to 40% too narrow, by our tests, and can be under half the real one."]}, "run_times": {"this_property": ["Our DFT code, r²SCAN+rVV10 single point with Bader charges (10 atoms, 5×5×5 k-mesh): 32 s on 4 vCPUs (Intel Xeon)."]}}